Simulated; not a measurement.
{"formula": "Ni31Si12", "space_group": "P321", "property": "relaxed structure and ground state", "method": {"name": "r²SCAN+D3", "program": "dft", "in_general": "The crystal is relaxed with density functional theory in a plane-wave PAW code, using r²SCAN+D3, with spin. That is r²SCAN, a meta-GGA functional, with the D3(BJ) correction for dispersion forces. DFT starts from a learned potential's guess (PET-MAD or PET-OMat) where that lies near the starting structure, and from the starting structure too where the guess goes far. A few collinear magnetic orders are tried wherever a moment survives, and the relaxation keeps the starting symmetry unless such an order lowers it. All this is at 0 K, for perfectly ordered crystals, without zero-point energy, spin–orbit coupling or a Hubbard U. D3 adds an attraction between pairs of atoms, whose strength goes by their elements and their numbers of neighbours. It is used with Becke–Johnson damping and without its three-body term. D4 has one, but its pair terms differ too, since they depend on charges and have other fitted numbers. In the binding between layers, chains or molecules, that difference outweighed the triples in about half of 38 crystals that we compared. For some elements the pairs' strength can change abruptly with the number of neighbours, which put steps of up to 75 meV per atom in the energies of their measured crystals as we scaled the cells. Such steps turned up with Cr, Mn, Fe, Co, Ni, Ge, Mo, Tc, Ru, Pd, In, Sn, W, Re, Tl and Pb, though seldom with some of them."}, "notes": ["The dispersion term of r²SCAN+D3 can change abruptly with an atom's number of neighbours. As we scaled measured crystals' cells, this put steps of up to 15 meV per atom in the energies of some with Ni. We didn't check this crystal or its elements' references for such a step. One could make its cell and energy wrong."], "values": {"volume_Å3_per_atom": 10.48, "density_g_per_cm3": 7.94, "formation_energy_eV_per_atom": -0.5, "band_gap_eV": 0.0, "magnetic_order": "none"}, "structure": {"cell": {"a": 6.563, "c": 12.085}, "sites": [["Ni", "1a", 0, 0, 0], ["Ni", "2c", 0, 0, 0.4027], ["Ni", "2d", "1/3", "2/3", 0.0666], ["Ni", "2d", "1/3", "2/3", 0.5727], ["Ni", "6g", 0.0337, 0.3579, 0.1949], ["Ni", "6g", 0.0366, 0.7022, 0.6978], ["Ni", "6g", 0.0596, 0.6921, 0.9034], ["Ni", "6g", 0.0779, 0.4115, 0.4045], ["Si", "2c", 0, 0, 0.2065], ["Si", "2d", "1/3", "2/3", 0.2737], ["Si", "2d", "1/3", "2/3", 0.7753], ["Si", "3e", 0.3507, 0, 0], ["Si", "3f", 0.6822, 0, 0.5]], "relaxed_in": "r²SCAN+D3", "starting_structure": "a measured one from the Crystallography Open Database", "before_relaxation": {"space_group": "P321", "cell": {"a": 6.671, "c": 12.288}, "sites": [["Ni", "1a", 0, 0, 0], ["Ni", "2c", 0, 0, 0.4049], ["Ni", "2d", "1/3", "2/3", 0.0667], ["Ni", "2d", "1/3", "2/3", 0.5717], ["Ni", "6g", 0.034, 0.358, 0.1935], ["Ni", "6g", 0.038, 0.702, 0.6983], ["Ni", "6g", 0.064, 0.691, 0.9046], ["Ni", "6g", 0.079, 0.413, 0.4036], ["Si", "2c", 0, 0, 0.213], ["Si", "2d", "1/3", "2/3", 0.274], ["Si", "2d", "1/3", "2/3", 0.775], ["Si", "3e", 0.349, 0, 0], ["Si", "3f", 0.682, 0, 0.5]]}}, "measured": ["Measured at an unlisted temperature: a = 6.671 Å and c = 12.288 Å (Frank and Schubert, Acta Crystallographica B 27, 916, 1971; COD 2106046). The relaxed volume is 4.8% smaller. In the measured cell, the relaxed fractional coordinates put every atom within 0.08 Å of its measured place."], "notes_on_the_results": {"notes": ["Relaxed Ni₃₁Si₁₂: space group P321, 43 atoms in the primitive cell, 10.48 Å³ per atom, 7.94 g/cm³", "Neighbours: Ni1 has 5 Si (3 at 2.30 and 2 at 2.50 Å) and 6 Ni at 2.53 Å. Ni2 has 7 Ni (1 at 2.35, 3 at 2.41 and 3 at 2.48 Å) and 4 Si (1 at 2.37 and 3 at 2.39 Å). Ni3 has 4 Si (3 at 2.28 and 1 at 2.50 Å) and 9 Ni (3 at 2.50, 3 at 2.53 and 3 at 2.73 Å). Ni4 has 4 Si (3 at 2.41 and 1 at 2.45 Å) and 9 Ni (3 at 2.50, 3 at 2.57 and 3 at 2.63 Å). Ni5 has 4 Si (1 at 2.21, 1 at 2.25 and 2 at 2.36 Å) and 8 Ni at 2.43 to 2.65 Å [anticuboctahedron]. Ni6 has 4 Si at 2.28 to 2.45 Å and 9 Ni at 2.41 to 2.76 Å. Ni7 has 5 Si at 2.29 to 2.82 Å and 8 Ni at 2.43 to 2.73 Å. Ni8 has 3 Si (1 at 2.27, 1 at 2.30 and 1 at 2.38 Å) and 8 Ni at 2.47 to 2.76 Å. Si1 has 11 Ni at 2.25 to 2.61 Å. Si2 has 10 Ni at 2.21 to 2.50 Å. Si3 and Si5 have 10 Ni at 2.27 to 2.45 Å. Si4 has 11 Ni (9 at 2.28 to 2.38 and 2 at 2.82 Å). The shortest Si–Si distance is 3.39 Å.", "Formation energy: −0.500 eV per atom, from ferromagnetic fcc Ni (space group Fm-3m) and Si (space group Fd-3m).", "Magnetism: no moments. No lower state came from starting with parallel or opposed spins.", "Band gap (r²SCAN+D3): none, so it is a metal. The density of states at the Fermi level, averaged over about 0.1 eV, is 0.56 per eV per atom."]}, "run_times": {"this_calculation": ["The learned potential PET-OMat, first guess at the structure, which DFT may not use (43 atoms): 7 s on 4 vCPUs (AMD EPYC).", "r²SCAN+D3 single point, 17 runs: from 19 s (43 atoms, 81 k-points, light settings) to 2.6 min (43 atoms, 81 k-points, spin-polarised, light settings) on 16 vCPUs, summing to 22 min.", "r²SCAN+D3 relaxation (43 atoms, 108 k-points, 5 steps): 62 s on 16 vCPUs (AMD EPYC).", "r²SCAN+D3 single point with band energies (43 atoms, 144 k-points, bands at 69 k-points): 2.1 min on 16 vCPUs (Intel Xeon).", "s-dftd3, D3 dispersion energies at several volumes (43 atoms): 1 s on 4 vCPUs (AMD EPYC).", "Together these used 6.7 vCPU-hours."]}}